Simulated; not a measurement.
{"formula": "BaZnBi2", "space_group": "I4/mmm", "property": "surface energy and work function", "of": {"face": "(1 0 1)", "terminations": ["Bi, with Bi at 0.82 Å and Zn at 1.13 Å beneath it as cut", "Bi, with Zn at 0.31 Å beneath it as cut"]}, "method": {"name": "r²SCAN+rVV10 on a slab", "program": "dft", "known_error": "In our r²SCAN tests, work functions were 0.2 eV too low on average and up to 0.7 (37 faces of 16 crystals), and five elements' mean surface energies within 21% of measurement; compounds' are untested."}, "notes": ["The surface stress is rough: in our test on one face of a metal, it went from 0.8 to 1.9 N/m with the mesh and the thickness.", "The slab's two sides differ, so its energy and stress are their means, and any pair of numbers is in the order of the terminations.", "The slab is bare and stoichiometric. A learned potential (PET-OMat) chose its cut and starting positions, from which r²SCAN+rVV10 relaxed it, with its middle held. A reconstruction may have been missed, and no other thickness was tried.", "The values leave out spin–orbit coupling."], "values": {"mean_surface_energy_J_per_m2": 0.56, "work_function_eV": [4.1, 3.32], "mean_tensile_surface_stress_averaged_over_directions_N_per_m": 0.7, "outer_atoms_move_out_from_slab_middle_A": [{"Bi": -0.02}, {"Bi": 0.18}]}, "structure": {"cell": {"a": 4.608, "c": 23.812}, "sites": [["Ba", "4e", 0, 0, 0.1196], ["Zn", "4d", 0, 0.5, 0.25], ["Bi", "4c", 0, 0.5, 0], ["Bi", "4e", 0, 0, 0.3197]], "relaxed_in": "r²SCAN+rVV10", "starting_structure": "a calculated one from the Materials Project", "slab": {"atoms": 24, "thickness_A": 13.6, "surface_cell": {"a": 4.61, "b": 12.34, "gamma": 100.8}}}, "ground_state": {"method": "r²SCAN+rVV10", "program": "dft", "energy_above_hull_meV_per_atom": 1, "magnetic_order": "none"}, "notes_on_the_results": {"notes": ["The cut breaks 10.7 Ba–Bi (3.56 to 3.66 Å), 3.6 Ba–Zn (3.87 Å), 3.6 Bi–Bi (3.26 Å), 3.6 Zn–Bi (2.84 Å) and 3.6 Zn–Zn (3.26 Å) bonds per nm², for the two new faces together.", "Another cut of this face gives 0.58 J/m²."]}, "run_times": {"this_property": ["The learned potential PET-OMat, first guess at the structure, which DFT may not use (8 atoms): 13 s on 4 vCPUs (Intel Xeon).", "The learned potential PET-OMat, screening and relaxations of candidate slabs, 3 runs (at most 112 atoms): from 27 s (1 face) to 4.7 min (14 faces) on 16 vCPUs, summing to 6.1 min.", "r²SCAN+rVV10 relaxation in a fixed cell, 5 runs (cell with vacuum): from 56 s (16 atoms, 32 k-points, 11 steps) to 2.5 min (48 atoms, 16 k-points, 6 steps) on 16 vCPUs (AMD EPYC), summing to 8.0 min.", "r²SCAN+rVV10 single point, 10 runs: from 30 s (16 atoms, 72 k-points, cell with vacuum) to 2.0 min (48 atoms, 24 k-points, cell with vacuum) on 16 vCPUs (AMD EPYC), summing to 9.8 min.", "Together these used 6.4 vCPU-hours.", "These runs were for 5 cuts of its faces together."]}}